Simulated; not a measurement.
{"material": "amorphous SiO₂/largely crystalline HfO₂ with an oxide layer of 75% Y and 25% Sc", "family": "dipole layers between amorphous silica and largely crystalline hafnia", "design": {"dopant": "Y", "codopant": "Sc", "share": 25}, "added_cations_1e14_per_cm2": {"Sc": 1.81, "Y": 5.44}, "method": "Learned potentials made this structure. NEP89 quenched the two films, and PET-MAD relaxed them, and then, with every mass set to 25 u, melted the middle of the stack at 5000 K, held it at 3200 K for 4.5 ps, cooled it to 1400 K in 9 ps and then to 100 K, and relaxed it. r²SCAN at 500 eV (PAW, Γ point, dipole correction) then relaxed it for up to 12 steps, towards 0.12 eV/Å. Atoms tagged 0 stayed where the potentials put them, and those tagged 2 moved as one body. The undoped stacks' and crystalline oxides' values were calculated beforehand in the DFT code, with the same PAW files. A threshold shift is the vacuum step of a blank, which is the same stack with a layer of HfO₂, less this stack's.", "check_against_measurements": "This method missed its check: for six elements, differences between mean shifts were 0.32 V off, where 0.25 was allowed and predicting no change gives 0.44. That supports a large change's direction, and not its size. The other quantities are unchecked. Measured with Sc alone, in other stacks: −0.05 V for a whole film of its oxide, with fixed charge taken out (Adachi et al., ECS Transactions 11(4), 157, 2007). Measured with Y alone, in other stacks: −0.14 V for 0.1 nm of its oxide, and −0.22 V for 0.7 nm (Zheng et al., IEEE Transactions on Electron Devices, 2022).", "limits": "There is no silicon channel, gate metal or fixed charge, and the layer was put at the interface by hand. The potentials have no explicit long-range electrostatics. PET-MAD's energies favour large dipoles more than r²SCAN's do, so it probably exaggerates differences between layers. The slab's free faces can set its gap. The melt's height is fixed by an assumed volume for each oxide, which the added thickness mostly repeats.", "note": "This is one small glass. Its step scatters from glass to glass by 0.6 to 1.2 V, depending on the layer, so only the mean of many is a prediction. A state's shares are as the DFT code divides it among the atoms, and another division would give other shares.", "zero_of_the_shifts": "The blank only adds HfO₂ to HfO₂, which should shift nothing, yet its vacuum step lies 0.26 ± 0.05 V from that of the stack with no layer, for an unknown cause. So the zero of these shifts is unsure by about that much, and those from the blank were mostly more negative than the measured ones.", "threshold_shift_of_all_cells_V": {"mean": -0.371, "standard_error": 0.071, "cells": 128, "mean_from_the_stack_with_no_layer": -0.106}, "r2SCAN": {"vacuum_step_hafnia_less_silica_eV": -2.781, "slab_gap_eV": 3.405, "highest_filled_state_shares": {"Si": 0.03, "O": 0.95, "Hf": 0.0, "Y": 0.01, "Sc": 0.0}, "lowest_empty_state_shares": {"Si": 0.0, "O": 0.39, "Hf": 0.6, "Y": 0.0, "Sc": 0.0}, "threshold_shift_V": 1.376, "largest_force_left_eV_per_angstrom": 0.056, "dopants": {"Sc": {"effective_coordination_number": 4.56, "oxygen_bond_angstrom": 2.072, "share_of_its_oxygens_on_Si": 0.25, "share_of_its_oxygens_on_Hf": 0.83}, "Y": {"effective_coordination_number": 4.94, "oxygen_bond_angstrom": 2.256, "share_of_its_oxygens_on_Si": 0.58, "share_of_its_oxygens_on_Hf": 0.42}}, "Si_O_Si_bridges": 39, "oxygens_on_one_Si": 18, "O_O_bonds": 0}, "structure_from_the_learned_potentials": {"cell_angstrom": [10.5, 10.5, 29.0], "elements": "Si O Si O O Si Si O Si O O O O Si O Si O O O O Si O Si O O Si Si Si O O O O Si O O Si O O O Si O O O Si O Si O O O O O O O Si Si O O O O O O O Si Si Si O Si O O Si O O O Hf O O O Hf Hf O Hf O O O O O O O O O O Hf O O O Hf O O O Hf O O O O O Hf O O O Hf O Hf O Hf Hf O Hf O O O O O Hf Hf O Hf Hf O O O Hf O Hf Hf O O Hf O O O Hf O Hf Hf O Y Y O Sc O O Y O O O Sc O O Y O Y O Y O", "tags": "00001100011011111111101000011110101011010100110101001100111000000000110012211121221212212221111111212211222122122122121112221111221221122122211111111111111111111111", "positions_angstrom": [[4.75, 7.036, 8.693], [2.42, 5.132, 5.947], [0.911, 1.338, 6.212], [9.968, 1.146, 5.443], [3.783, 8.346, 16.473], [7.284, 5.59, 9.368], [4.015, 5.354, 6.324], [6.361, 6.863, 8.903], [9.177, 10.267, 5.876], [8.51, 5.872, 10.407], [9.618, 9.093, 18.129], [8.077, 5.046, 8.045], [0.196, 6.328, 11.749], [3.271, 1.069, 10.234], [3.986, 2.278, 14.072], [9.954, 9.905, 10.905], [2.488, 4.867, 10.457], [0.216, 8.836, 9.923], [4.284, 0.96, 9.02], [2.48, 7.702, 9.33], [1.668, 3.755, 9.676], [4.184, 5.686, 7.933], [3.149, 8.434, 10.613], [8.884, 2.545, 8.157], [4.571, 6.675, 5.536], [6.017, 2.934, 6.299], [1.333, 4.062, 6.54], [9.894, 4.432, 14.925], [8.502, 9.47, 11.5], [1.991, 3.103, 12.666], [2.84, 10.021, 10.547], [9.097, 10.41, 7.516], [10.499, 9.563, 16.78], [2.568, 8.235, 5.556], [2.085, 2.171, 10.038], [8.727, 3.839, 7.184], [0.318, 10.243, 12.252], [6.702, 1.007, 10.021], [7.56, 3.459, 6.095], [10.122, 5.642, 10.397], [10.188, 4.301, 6.547], [8.556, 1.703, 13.064], [1.618, 2.688, 5.706], [0.97, 7.788, 8.908], [0.245, 6.359, 9.082], [7.62, 2.872, 13.734], [4.386, 8.223, 7.632], [0.016, 2.969, 14.883], [6.209, 0.022, 7.551], [9.768, 0.765, 9.972], [0.701, 8.116, 7.374], [10.209, 9.089, 5.355], [0.087, 4.046, 10.213], [3.575, 2.743, 12.612], [6.171, 10.5, 5.921], [0.667, 1.459, 7.811], [6.272, 4.592, 10.216], [4.321, 4.138, 12.157], [4.634, 7.807, 10.237], [5.818, 1.536, 5.46], [7.659, 10.104, 5.346], [1.819, 3.884, 8.062], [4.148, 8.184, 6.01], [5.887, 1.155, 8.661], [1.2, 8.951, 6.069], [4.926, 4.071, 5.907], [9.696, 1.158, 8.402], [5.078, 9.391, 5.42], [6.64, 3.174, 12.448], [5.903, 4.501, 11.809], [1.77, 10.483, 6.081], [5.759, 2.565, 7.87], [4.318, 7.993, 19.404], [4.529, 2.503, 23.23], [0.529, 9.507, 21.642], [1.746, 0.671, 20.0], [8.428, 4.273, 14.03], [5.817, 9.464, 19.493], [7.195, 7.753, 22.127], [3.36, 4.248, 16.121], [4.532, 6.002, 23.229], [3.386, 0.754, 23.652], [4.47, 4.393, 19.604], [5.828, 7.752, 23.6], [1.772, 4.221, 19.999], [0.531, 6.005, 21.642], [5.779, 9.506, 21.643], [7.054, 4.444, 19.921], [0.576, 4.253, 23.597], [8.305, 2.503, 21.838], [8.307, 6.004, 21.837], [3.061, 4.244, 18.171], [6.835, 7.744, 20.005], [1.514, 9.683, 17.708], [4.45, 0.424, 19.223], [5.659, 6.08, 19.385], [1.876, 2.494, 17.989], [9.692, 0.463, 16.525], [8.635, 4.254, 23.65], [2.825, 7.718, 18.13], [5.776, 2.505, 21.643], [3.387, 7.754, 23.651], [4.448, 2.644, 17.7], [1.42, 7.83, 19.847], [0.526, 2.502, 21.639], [9.781, 2.502, 23.226], [3.385, 4.254, 23.654], [7.097, 0.566, 19.883], [5.827, 4.252, 23.599], [9.784, 9.502, 23.23], [9.757, 0.921, 19.348], [9.78, 6.002, 23.227], [0.579, 0.754, 23.599], [4.343, 6.015, 15.745], [1.944, 4.254, 22.126], [3.057, 9.504, 21.84], [0.635, 2.445, 19.542], [5.78, 6.003, 21.642], [3.506, 6.357, 14.034], [1.666, 5.989, 17.984], [9.18, 6.322, 18.861], [8.638, 0.755, 23.654], [4.531, 9.504, 23.228], [7.194, 0.754, 22.128], [9.082, 4.93, 16.29], [0.425, 9.683, 19.577], [0.384, 5.842, 19.527], [7.583, 2.519, 17.929], [3.054, 2.504, 21.841], [3.058, 6.002, 21.84], [4.926, 2.788, 15.678], [5.827, 0.755, 23.601], [1.944, 0.753, 22.125], [5.389, 9.438, 15.768], [4.034, 1.537, 11.613], [8.306, 9.504, 21.846], [1.946, 7.754, 22.125], [4.104, 6.107, 17.823], [8.637, 7.751, 23.653], [0.578, 7.755, 23.598], [7.193, 4.254, 22.125], [0.345, 5.577, 14.288], [8.253, 0.654, 17.968], [8.262, 4.661, 18.188], [6.628, 9.827, 17.462], [6.992, 0.396, 12.028], [0.275, 1.764, 13.145], [5.708, 9.649, 13.75], [3.203, 0.905, 17.824], [6.702, 5.825, 17.643], [5.809, 7.378, 15.214], [2.123, 5.464, 12.51], [0.279, 8.683, 15.51], [6.209, 5.884, 12.538], [5.76, 4.658, 15.288], [7.403, 5.971, 15.258], [8.339, 7.283, 14.292], [4.344, 0.606, 16.159], [5.034, 7.585, 12.97], [2.88, 7.808, 12.058], [5.791, 2.517, 19.418], [9.903, 3.939, 19.172], [10.182, 7.679, 13.628], [6.771, 2.22, 14.941]]}, "structure_after_r2SCAN": {"cell_angstrom": [10.5, 10.5, 29.0], "elements": "Si O Si O O Si Si O Si O O O O Si O Si O O O O Si O Si O O Si Si Si O O O O Si O O Si O O O Si O O O Si O Si O O O O O O O Si Si O O O O O O O Si Si Si O Si O O Si O O O Hf O O O Hf Hf O Hf O O O O O O O O O O Hf O O O Hf O O O Hf O O O O O Hf O O O Hf O Hf O Hf Hf O Hf O O O O O Hf Hf O Hf Hf O O O Hf O Hf Hf O O Hf O O O Hf O Hf Hf O Y Y O Sc O O Y O O O Sc O O Y O Y O Y O", "tags": "00001100011011111111101000011110101011010100110101001100111000000000110012211121221212212221111111212211222122122122121112221111221221122122211111111111111111111111", "positions_angstrom": [[4.75, 7.036, 8.693], [2.42, 5.132, 5.947], [0.911, 1.338, 6.212], [9.968, 1.146, 5.443], [4.512, 8.535, 16.177], [7.358, 5.625, 9.354], [4.015, 5.354, 6.324], [6.361, 6.863, 8.903], [9.177, 10.267, 5.876], [8.609, 5.896, 10.376], [10.489, 9.235, 17.698], [8.077, 5.046, 8.045], [0.416, 6.247, 11.678], [3.326, 1.037, 10.2], [4.676, 2.134, 13.888], [9.995, 9.92, 10.89], [2.671, 4.69, 10.436], [0.234, 8.811, 9.942], [4.293, 0.878, 8.96], [2.492, 7.722, 9.32], [1.722, 3.676, 9.661], [4.184, 5.686, 7.933], [3.104, 8.422, 10.64], [8.884, 2.545, 8.157], [4.571, 6.675, 5.536], [6.017, 2.934, 6.299], [1.333, 4.062, 6.54], [10.516, 4.569, 14.707], [8.524, 9.543, 11.432], [2.363, 2.921, 12.83], [2.883, 10.015, 10.598], [9.097, 10.41, 7.516], [11.412, 9.682, 16.386], [2.568, 8.235, 5.556], [2.117, 2.097, 10.029], [8.727, 3.839, 7.184], [0.409, 10.087, 12.253], [6.753, 1.077, 9.982], [7.56, 3.459, 6.095], [10.224, 5.605, 10.373], [10.188, 4.301, 6.547], [9.191, 1.856, 12.868], [1.618, 2.688, 5.706], [0.97, 7.788, 8.908], [0.306, 6.334, 9.045], [8.283, 3.031, 13.528], [4.386, 8.223, 7.632], [0.47, 3.07, 14.908], [6.209, 0.022, 7.551], [9.824, 0.769, 9.967], [0.701, 8.116, 7.374], [10.209, 9.089, 5.355], [0.17, 4.021, 10.185], [3.928, 2.65, 12.579], [6.171, 10.5, 5.921], [0.667, 1.459, 7.811], [6.397, 4.556, 10.149], [4.665, 4.073, 12.155], [4.608, 7.758, 10.292], [5.818, 1.536, 5.46], [7.659, 10.104, 5.346], [1.819, 3.884, 8.062], [4.148, 8.184, 6.01], [5.887, 1.155, 8.661], [1.2, 8.951, 6.069], [4.926, 4.071, 5.907], [9.696, 1.158, 8.402], [5.078, 9.391, 5.42], [7.137, 3.272, 12.358], [6.212, 4.504, 11.756], [1.77, 10.483, 6.081], [5.759, 2.565, 7.87], [5.243, 8.086, 19.03], [5.459, 2.604, 22.867], [1.458, 9.608, 21.278], [2.63, 0.763, 19.633], [9.073, 4.449, 13.775], [6.755, 9.573, 19.122], [8.125, 7.854, 21.764], [4.094, 4.256, 15.806], [5.461, 6.103, 22.866], [4.316, 0.855, 23.288], [5.36, 4.515, 19.28], [6.758, 7.853, 23.236], [2.672, 4.319, 19.651], [1.461, 6.106, 21.278], [6.709, 9.607, 21.28], [7.945, 4.531, 19.602], [1.506, 4.354, 23.233], [9.235, 2.604, 21.475], [9.237, 6.105, 21.473], [3.926, 4.332, 17.868], [7.749, 7.854, 19.664], [2.359, 9.847, 17.372], [5.385, 0.542, 18.974], [6.503, 6.22, 19.046], [2.732, 2.579, 17.662], [10.585, 0.56, 16.001], [9.565, 4.355, 23.286], [3.701, 7.791, 17.797], [6.706, 2.606, 21.28], [4.317, 7.855, 23.288], [5.284, 2.744, 17.44], [2.319, 7.946, 19.486], [1.456, 2.603, 21.275], [10.71, 2.603, 22.863], [4.314, 4.355, 23.291], [8.055, 0.655, 19.5], [6.756, 4.354, 23.236], [10.713, 9.604, 22.866], [10.654, 1.037, 18.901], [10.71, 6.103, 22.863], [1.509, 0.856, 23.235], [5.046, 6.002, 15.348], [2.874, 4.355, 21.762], [3.987, 9.606, 21.476], [1.49, 2.557, 19.18], [6.709, 6.104, 21.279], [4.093, 6.415, 13.725], [2.522, 6.086, 17.615], [10.058, 6.467, 18.606], [9.567, 0.856, 23.29], [5.461, 9.605, 22.865], [8.124, 0.855, 21.765], [9.753, 5.176, 16.022], [1.282, 9.795, 19.2], [1.278, 5.952, 19.172], [8.483, 2.63, 17.589], [3.984, 2.606, 21.477], [3.988, 6.104, 21.476], [5.655, 2.81, 15.411], [6.757, 0.856, 23.237], [2.873, 0.854, 21.761], [6.129, 9.504, 15.453], [4.239, 1.508, 11.478], [9.236, 9.605, 21.482], [2.876, 7.855, 21.762], [4.956, 6.188, 17.446], [9.567, 7.852, 23.29], [1.508, 7.856, 23.234], [8.123, 4.355, 21.762], [1.055, 5.637, 14.132], [9.119, 0.773, 17.542], [9.12, 4.827, 17.904], [7.501, 9.942, 17.11], [7.266, 0.657, 11.956], [0.724, 1.45, 13.577], [6.146, 9.756, 13.474], [4.045, 0.978, 17.622], [7.553, 5.995, 17.361], [6.441, 7.464, 14.882], [2.488, 5.397, 12.421], [1.29, 8.882, 15.094], [6.546, 5.939, 12.373], [6.494, 4.699, 15.005], [8.114, 6.194, 15.008], [9.139, 7.548, 14.25], [5.172, 0.685, 15.982], [5.454, 7.71, 12.628], [2.753, 7.82, 12.074], [6.709, 2.62, 19.069], [10.815, 4.075, 18.768], [10.928, 7.886, 13.285], [7.515, 2.274, 14.75]]}, "run_times": ["melt and quench of 2 cells with the learned potential PET-MAD, 64 runs (164 atoms): 2,374 to 6,176 s each on 4 vCPUs (AMD EPYC, Intel Xeon).", "r²SCAN relaxation, 128 runs (164 atoms): 116 to 1,543 s each on 16 vCPUs (AMD EPYC, Intel Xeon).", "HSE06 single point, 4 runs (164 atoms): 417 to 856 s each on 16 vCPUs (AMD EPYC, Intel Xeon)."]}